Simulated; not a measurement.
{"formula": "Cs5SbSe4Cl2", "space_group": "Amm2", "property": "Mössbauer parameters", "of": {"nucleus": "121Sb"}, "method": {"name": "r²SCAN+rVV10", "program": "dft", "known_error": "In our tests its isomer shifts missed 16 measured ones by 0.5 mm/s on average, and its quadrupole couplings missed 83 measured ones of various elements, three of them Sb's, by 10% in the median."}, "notes": ["The parameters are for atoms at rest. Velocities are for the γ ray of 37.13 keV. The coupling is eQVzz, for the ground level's tabulated quadrupole moment Q of −543 mb (Stone, IAEA, INDC(NDS)-0833, 2021).", "The isomer shift is against InSb, from the density at the nucleus by a straight line that is fitted to the measured shifts of 16 sites. In our tests that line put InSb itself at +0.47 mm/s, and not at zero. How well it ranks similar crystals hasn't been tested.", "Spin–orbit coupling is left out, which can move the gradients at and beside Sb. In our tests it moved some heavy elements' by next to nothing, and Bi's in Bi₂Se₃ by over half.", "The remaining notes are on the crystal's structure and ground state.", "The gap in r²SCAN+rVV10 is typically 20 to 30% too narrow, by our tests."], "values": {"sites": {"Sb": {"isomer_shift_mm_per_s": 1.86, "quadrupole_coupling_mm_per_s": -1.36, "Vzz_1e21_V_per_m2": 3.11, "asymmetry": 0.62, "Vzz_axis": "along a"}}}, "structure": {"cell": {"a": 10.716, "b": 11.372, "c": 8.364}, "sites": [["Cs", "2a", 0, 0, 0], ["Cs", "8f", 0.2506, 0.1889, 0.4985], ["Sb", "2b", 0.5, 0, 0.0291], ["Se", "4c", 0.3096, 0, 0.8584], ["Se", "4e", 0.5, 0.1753, 0.2043], ["Cl", "4d", 0, 0.2434, 0.2487]], "relaxed_in": "r²SCAN+rVV10", "starting_structure": "a calculated one from the Alexandria database"}, "ground_state": {"method": "r²SCAN+rVV10", "program": "dft", "energy_above_hull_meV_per_atom": 76, "magnetic_order": "none"}, "notes_on_the_results": {"notes": ["By Löwdin's projections, Sb's valence shell holds 1.40 s and 2.59 p electrons, of which the p orbital along the axis of Vzz holds 0.85 electrons, and the two across it 0.87 each on average. These counts move charge from anions to cations, so they compare only between sites with like neighbours, and to about 0.03 electron. In our tests an imbalance of under 0.2 electron followed the gradient poorly. In a few test crystals an s electron was worth about −19 mm/s of shift, and a p electron +1."]}, "run_times": {"this_property": ["r²SCAN+rVV10 single point with electric field gradients (12 atoms, 96 k-points): 70 s on 4 vCPUs (Intel Xeon).", "r²SCAN+rVV10 single point (12 atoms, 96 k-points): 95 s on 4 vCPUs (Intel Xeon).", "Together these used 11 vCPU-minutes."]}}